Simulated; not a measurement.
{"formula": "HfPdPtCu", "space_group": "I-4m2", "property": "electric field gradients and quadrupole couplings", "method": {"name": "r²SCAN", "program": "our DFT code", "known_error": "These runs use's own PAW data, which differ from the ground state's."}, "notes": ["The gradients are for atoms at rest. Vzz is the tensor's principal value of largest size. A coupling is the size of eQVzz/h, for the isotope's tabulated quadrupole moment Q (Stone, IAEA, INDC(NDS)-0833, 2021).", "Spin–orbit coupling is left out, which can move the gradients at and beside Hf and Pt. In our tests it moved some heavy elements' by next to nothing, and Bi's in Bi₂Se₃ by over half.", "We haven't compared a gradient at Pt with measurement, so the known error doesn't cover it."], "caution": "Some of these results are doubtful; see the notes after them.", "structure": {"cell": {"a": 3.991, "c": 7.715}, "sites": [["Hf", "2a", 0, 0, 0], ["Pd", "2c", 0, 0.5, 0.25], ["Pt", "2d", 0, 0.5, 0.75], ["Cu", "2b", 0, 0, 0.5]], "relaxed_in": "r²SCAN", "starting_structure": "a calculated one from the Open Quantum Materials Database"}, "values": {"sites": {"Hf": {"Vzz_1e21_V_per_m2": -8.32, "asymmetry": 0.0, "isotope": "177Hf", "quadrupole_coupling_size_MHz": 678, "highest_NQR_line_MHz": 145}, "Pd": {"Vzz_1e21_V_per_m2": 4.4, "asymmetry": 0.0, "isotope": "105Pd", "quadrupole_coupling_size_MHz": 70.2, "highest_NQR_line_MHz": 21.1}, "Pt": {"Vzz_1e21_V_per_m2": 3.59, "asymmetry": 0.0, "Vzz_axis": "along c"}, "Cu": {"Vzz_1e21_V_per_m2": -4.59, "asymmetry": 0.0, "isotope": "63Cu", "quadrupole_coupling_size_MHz": 24.4, "highest_NQR_line_MHz": 12.2}}}, "ground_state": {"method": "r²SCAN", "program": "our DFT code", "energy_above_hull_meV_per_atom": 15, "magnetic_order": "none"}, "notes_on_the_results": {"notes": ["By Löwdin's projections in our DFT code, Pt's d orbitals hold 8.98 electrons, and dxy + dx²−y² − (dxz + dyz)/2 − dz² is +0.03, with z along the axis of Vzz. These counts move charge from anions to cations, so they compare only between sites with like neighbours, and to about 0.03 electron. A positive imbalance makes Vzz more positive, but uneven p orbitals, which aren't counted, often outweigh it.", "The gradient at Pd and Pt is what is left of large parts that cancel. In our repeats of gradients over 0.3 × 10²¹ V/m² that passed our other checks, our DFT code's and VASP's sizes differed by over a quarter at 3 of 36 sites of Pd.", "At Hf, Pd and Cu, a coarser mesh of k-points may change the gradient by up to a quarter, or by 0.04 × 10²¹ V/m² where it is small."]}, "run_times": {"this_property": ["Our DFT code, r²SCAN single point with electric field gradients (4 atoms, 16,000 k-points): 1.9 min on 4 vCPUs (Intel Xeon).", "Our DFT code, r²SCAN single point with electric field gradients on a coarser k-mesh as a check (4 atoms, 6,615 k-points): 1.7 min on 4 vCPUs (Intel Xeon).", "Our DFT code, r²SCAN single point (4 atoms, 3,456 k-points): 26 s on 4 vCPUs (AMD EPYC).", "Together these used 16 vCPU-minutes."]}}